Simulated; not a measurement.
{"formula": "BaIn", "space_group": "Cmcm", "property": "surface energy and work function", "of": {"face": "(0 1 0)", "termination": "Ba, with Ba at 0.66 Å and 2 In at 1.29 Å beneath it as cut"}, "method": {"name": "r²SCAN on a slab", "program": "our DFT code", "known_error": "In our r²SCAN tests, work functions were 0.2 eV too low on average and up to 0.7 (37 faces of 16 crystals), and five elements' mean surface energies within 21% of measurement; compounds' are untested."}, "notes": ["The surface stress is rough: in our test on one face of a metal, it went from 0.8 to 1.9 N/m with the mesh and the thickness.", "The cut breaks 17.4 Ba–In (3.99 to 4.11 Å) and 8.7 Ba–Ba (3.74 Å) bonds per nm², for the two new faces together.", "The slab is bare and stoichiometric. A learned potential (PET-OMat) chose its cut and starting positions, from which r²SCAN relaxed it. A reconstruction may have been missed, and no other thickness was tried."], "caution": "Some of these results are doubtful; see the notes after them.", "values": {"surface_energy_J_per_m2": 0.38, "work_function_eV": 2.14, "tensile_surface_stress_averaged_over_directions_N_per_m": 0.6, "outer_atoms_move_out_from_slab_middle_A": {"Ba": 0.02}}, "structure": {"cell": {"a": 8.243, "b": 12.696, "c": 5.579}, "sites": [["Ba", "4c", 0, 0.1263, 0.25], ["Ba", "4c", 0, 0.678, 0.25], ["In", "8g", 0.198, 0.4233, 0.25]], "relaxed_in": "r²SCAN", "starting_structure": "a calculated one from the Materials Project", "slab": {"atoms": 24, "thickness_A": 19.0, "surface_cell": {"a": 5.58, "b": 8.24, "gamma": 90.0}}}, "ground_state": {"method": "r²SCAN", "program": "our DFT code", "energy_above_hull_meV_per_atom": 0, "magnetic_order": "none"}, "repeats": [{"of": "a slab", "report": ["VASP repeated this slab, with its atoms where our DFT code left them. Its figures, with our DFT code's in brackets, are: surface energy 0.38 J/m² (0.38 J/m²); surface stress 0.6 N/m (0.6 N/m); work function 2.14 eV (2.14 eV).", "Its runs were for 2 slabs together."]}], "notes_on_the_results": {"notes": ["The atoms of so soft a crystal can stay where the learned potential left them, with forces under the limit, so the outer atoms' moves are unsure."]}, "run_times": {"this_property": ["The learned potential PET-OMat, first guess at the structure, which DFT may not use (8 atoms): 7 s on 4 vCPUs (AMD EPYC).", "The learned potential PET-OMat, screening and relaxations of candidate slabs, 3 runs (at most 112 atoms): from 28 s (1 face) to 2.3 min (12 faces) on 16 vCPUs (AMD EPYC), summing to 3.2 min.", "Our DFT code, r²SCAN relaxation in a fixed cell, 3 runs (cell with vacuum, 5 steps): from 18 s (16 atoms, 35 k-points) to 39 s (24 atoms, 35 k-points) on 16 vCPUs (AMD EPYC), summing to 90 s.", "Our DFT code, r²SCAN single point, 6 runs: from 11 s (8 atoms, 768 k-points) to 38 s (24 atoms, 64 k-points, cell with vacuum) on 16 vCPUs (AMD EPYC), summing to 2.2 min.", "Together these used 1.9 vCPU-hours.", "These runs were for 3 cuts of its faces together."]}}